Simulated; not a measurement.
{"formula": "Ti2Pd", "space_group": "I4/mmm", "property": "surface energy and work function", "of": {"face": "(1 0 3)", "termination": "Ti2Pd, with Ti2Pd at 2.26 Å beneath it as cut"}, "method": {"name": "r²SCAN on a slab", "program": "dft", "known_error": "In our r²SCAN tests, work functions were 0.2 eV too low on average and up to 0.7 (37 faces of 16 crystals), and five elements' mean surface energies within 21% of measurement; compounds' are untested."}, "notes": ["The surface stress is rough: in our test on one face of a metal, it went from 0.8 to 1.9 N/m with the mesh and the thickness.", "The cut breaks 23.7 Ti–Ti (2.78 to 3.26 Å), 18.9 Ti–Pd (2.73 Å) and 4.7 Pd–Pd (3.10 Å) bonds per nm², for the two new faces together.", "The slab is bare and stoichiometric. A learned potential (PET-OMat) chose its cut and starting positions, from which r²SCAN relaxed it. A reconstruction may have been missed, and no other thickness was tried."], "structure": {"cell": {"a": 3.102, "c": 9.933}, "sites": [["Ti", "4e", 0, 0, 0.3359], ["Pd", "2a", 0, 0, 0]], "relaxed_in": "r²SCAN", "starting_structure": "a measured one from the Crystallography Open Database", "slab": {"atoms": 21, "thickness_A": 15.8, "surface_cell": {"a": 3.1, "b": 6.98, "gamma": 102.8}}}, "values": {"surface_energy_J_per_m2": 1.92, "work_function_eV": 4.18, "tensile_surface_stress_averaged_over_directions_N_per_m": 1.8, "outer_atoms_move_out_from_slab_middle_A": {"Ti": -0.01, "Pd": -0.18}}, "ground_state": {"method": "r²SCAN", "program": "dft", "energy_above_hull_meV_per_atom": 0, "magnetic_order": "none"}, "run_times": {"this_property": ["The learned potential PET-OMat, first guess at the structure, which DFT may not use (3 atoms): 8 s on 4 vCPUs (AMD EPYC).", "The learned potential PET-OMat, screening and relaxations of candidate slabs, 3 runs (at most 112 atoms): from 21 s (1 face) to 65 s (13 faces) on 16 vCPUs (Intel Xeon), summing to 1.8 min.", "r²SCAN relaxation in a fixed cell (9 atoms, 144 k-points, cell with vacuum, 4 steps): 1.9 min on 4 vCPUs (AMD EPYC).", "r²SCAN relaxation in a fixed cell, 3 runs (cell with vacuum): from 1.7 min (18 atoms, 72 k-points, 4 steps) to 2.8 min (21 atoms, 72 k-points, 4 steps) on 16 vCPUs (AMD EPYC), summing to 6.7 min.", "r²SCAN single point, 4 runs: from 39 s (3 atoms, 4,536 k-points) to 64 s (3 atoms, 4,176 k-points) on 4 vCPUs (Intel Xeon), summing to 3.8 min.", "r²SCAN single point, 4 runs: from 40 s (15 atoms, 180 k-points, cell with vacuum) to 56 s (21 atoms, 144 k-points, cell with vacuum) on 16 vCPUs, summing to 3.2 min.", "Together these used 3.5 vCPU-hours.", "These runs were for 4 cuts of its faces together."]}}